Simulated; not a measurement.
{"material": "amorphous SiO₂/largely crystalline HfO₂ with an oxide layer of 50% Gd and 50% P", "family": "dipole layers between amorphous silica and largely crystalline hafnia", "design": {"dopant": "P", "codopant": "Gd", "share": 50}, "added_cations_1e14_per_cm2": {"Gd": 3.63, "P": 3.63}, "method": "Learned potentials made this structure. NEP89 quenched the two films, and PET-MAD relaxed them, and then, with every mass set to 25 u, melted the middle of the stack at 5000 K, held it at 3200 K for 4.5 ps, cooled it to 1400 K in 9 ps and then to 100 K, and relaxed it. r²SCAN in VASP at 420 eV (PAW, Γ point, dipole correction) then relaxed it for up to 12 steps, towards 0.12 eV/Å. Atoms tagged 0 stayed where the potentials put them, and those tagged 2 moved as one body. A threshold shift is the vacuum step of a blank, which is the same stack with a layer of HfO₂, less this stack's. The learned potential is poor for open 4f shells, so it melted Y in place of Gd, and only the DFT relaxation tells the two apart. There Gd is trivalent, with its 4f electrons held in the core, so their levels are left out of the gap. In trials with P alone, no chain of bonds joined the silica to the hafnia in 3 of 16 cells. The shift of such a cell is that of two separate faces with the oxide between them, and not of a bonded gate stack. Our DFT code has no PAW file of Eu, Gd or Yb with 4f in the core, so VASP calculated these cells. The undoped ones are our DFT code's.", "check_against_measurements": "This method missed its check: for six elements, differences between mean shifts were 0.32 V off, where 0.25 was allowed and predicting no change gives 0.44. That supports a large change's direction, and not its size. The other quantities are unchecked. Measured with Gd alone, in other stacks: about −0.35 V from a cap of unknown dose, though +0.11 V without the gate's silicon overlayer (Caraveo-Frescas et al., Applied Physics Letters, 2012). No measured shift was compared for P.", "limits": "There is no silicon channel, gate metal or fixed charge, and the layer was put at the interface by hand. The potentials have no explicit long-range electrostatics. PET-MAD's energies favour large dipoles more than r²SCAN's do, so it probably exaggerates differences between layers. The slab's free faces can set its gap. The melt's height is fixed by an assumed volume for each oxide, which the added thickness mostly repeats.", "note": "This is one small glass. Its step scatters from glass to glass by 0.6 to 1.2 V, depending on the layer, so only the mean of many is a prediction. A state's shares are of its weight inside VASP's PAW spheres, and another division would give other shares.", "zero_of_the_shifts": "The blank only adds HfO₂ to HfO₂, which should shift nothing, yet its vacuum step lies 0.26 ± 0.05 V from that of the stack with no layer, for an unknown cause. So the zero of these shifts is unsure by about that much, and those from the blank were mostly more negative than the measured ones.", "threshold_shift_of_all_cells_V": {"mean": -0.364, "standard_error": 0.089, "cells": 127, "mean_from_the_stack_with_no_layer": -0.092}, "r2SCAN": {"vacuum_step_hafnia_less_silica_eV": -1.641, "slab_gap_eV": 4.495, "highest_filled_state_shares": {"Si": 0.0, "O": 0.93, "Hf": 0.07, "Gd": 0.0, "P": 0.0}, "lowest_empty_state_shares": {"Si": 0.0, "O": 0.14, "Hf": 0.85, "Gd": 0.01, "P": 0.0}, "threshold_shift_V": 0.115, "largest_force_left_eV_per_angstrom": 0.165, "dopants": {"Gd": {"effective_coordination_number": 4.86, "oxygen_bond_angstrom": 2.243, "share_of_its_oxygens_on_Si": 0.32, "share_of_its_oxygens_on_Hf": 0.42}, "P": {"effective_coordination_number": 3.93, "oxygen_bond_angstrom": 1.531, "share_of_its_oxygens_on_Si": 0.2, "share_of_its_oxygens_on_Hf": 0.4}}, "Si_O_Si_bridges": 43, "oxygens_on_one_Si": 10, "O_O_bonds": 0}, "structure_from_the_learned_potentials": {"cell_angstrom": [10.5, 10.5, 30.0], "elements": "Si Si O O Si O Si O Si Si O O O O O O Si O O Si O O Si O O O O O Si O O O O Si O O Si Si O O Si O Si Si O O Si Si O O O O O O Si O O O O O O O Si O O Si O Si Si O O Si O O O Hf Hf O Hf Hf O Hf Hf O O O O O O Hf O O O O O O O O O Hf Hf O O O Hf Hf O O O Hf O O O O Hf O Hf O O Hf Hf O Hf Hf Hf Hf O O O O O Hf O Hf O O O O O Hf O O O Hf O O O O Gd P P O P O O Gd O O O O O O O Gd Gd O O P", "tags": "101011110001111000100001101100000001100111100011101010011100011000010001112212221112122122111221222121121112122221211122121121211122221121211122111111111111111111111111", "positions_angstrom": [[0.92, 2.292, 12.542], [3.743, 7.962, 6.254], [8.618, 4.548, 18.705], [6.683, 7.696, 8.15], [8.325, 4.948, 17.126], [1.28, 7.82, 9.595], [5.832, 9.773, 12.346], [2.706, 5.607, 9.3], [7.82, 4.75, 7.308], [2.595, 2.684, 7.584], [5.491, 1.182, 6.421], [1.935, 9.964, 12.199], [3.312, 5.505, 12.461], [4.43, 10.432, 12.847], [6.018, 10.091, 10.728], [7.615, 5.301, 8.826], [2.109, 6.927, 8.564], [10.08, 1.79, 8.42], [6.416, 6.899, 10.52], [6.416, 6.373, 9.034], [4.412, 10.348, 8.383], [3.906, 3.559, 7.903], [4.159, 0.345, 6.846], [7.056, 10.25, 13.245], [5.652, 8.168, 12.606], [9.396, 4.462, 7.144], [2.519, 1.91, 12.548], [3.878, 0.933, 10.567], [6.806, 7.455, 6.538], [1.114, 6.364, 7.432], [6.284, 1.548, 8.917], [2.072, 2.208, 9.02], [2.573, 7.153, 5.402], [4.028, 4.717, 9.024], [5.128, 5.672, 8.371], [0.391, 2.014, 11.0], [10.469, 8.768, 9.47], [6.64, 1.864, 7.352], [7.368, 5.939, 6.282], [0.731, 3.722, 13.177], [0.832, 10.071, 13.407], [9.408, 5.947, 16.498], [9.602, 7.831, 12.264], [9.496, 8.738, 6.61], [3.752, 9.564, 5.954], [1.523, 3.654, 6.91], [3.21, 0.556, 12.007], [0.7, 1.43, 9.523], [4.616, 4.26, 10.488], [0.493, 5.216, 5.214], [5.975, 5.508, 12.563], [6.892, 3.44, 7.075], [0.212, 1.069, 13.435], [9.544, 8.254, 8.171], [1.056, 6.641, 5.84], [0.23, 6.766, 12.517], [9.571, 8.527, 10.8], [0.6, 10.283, 9.488], [3.296, 7.754, 7.819], [2.926, 1.389, 6.693], [8.011, 1.134, 6.954], [8.1, 7.268, 12.616], [4.617, 4.727, 12.054], [10.473, 7.84, 5.657], [5.292, 7.533, 5.922], [9.605, 1.288, 6.926], [10.063, 10.273, 6.544], [5.192, 0.506, 9.655], [0.107, 3.94, 6.206], [7.954, 8.522, 6.068], [10.096, 2.412, 5.818], [6.572, 6.947, 12.11], [0.632, 1.984, 20.858], [0.435, 7.487, 19.127], [1.917, 4.024, 22.968], [8.637, 0.522, 24.35], [4.543, 3.915, 20.769], [4.635, 7.528, 22.775], [3.39, 0.525, 24.36], [6.051, 2.274, 23.25], [6.801, 5.506, 17.253], [7.045, 9.205, 18.925], [1.752, 2.231, 19.081], [9.888, 4.027, 22.764], [8.453, 9.412, 20.46], [9.887, 0.525, 22.768], [4.686, 2.278, 24.726], [5.778, 9.31, 21.077], [4.636, 0.528, 22.772], [0.804, 5.775, 23.25], [0.873, 4.077, 19.267], [2.912, 5.401, 17.757], [5.692, 2.21, 21.157], [9.885, 7.526, 22.765], [1.916, 7.526, 22.97], [4.745, 3.288, 12.911], [9.934, 2.277, 24.724], [7.494, 9.276, 24.774], [7.494, 5.77, 24.779], [1.834, 9.206, 19.489], [6.051, 9.275, 23.252], [3.301, 2.722, 17.677], [5.79, 5.837, 21.143], [2.244, 2.275, 24.786], [9.591, 7.54, 20.694], [9.468, 0.708, 20.694], [0.495, 5.856, 21.109], [2.245, 9.275, 24.785], [8.35, 7.408, 18.985], [3.389, 7.525, 24.362], [7.166, 0.524, 22.958], [4.636, 4.032, 22.774], [1.916, 0.525, 22.972], [0.531, 9.194, 21.115], [0.803, 2.274, 23.254], [3.27, 9.417, 20.927], [6.975, 5.84, 19.41], [5.816, 7.562, 19.143], [9.935, 9.271, 24.724], [8.64, 7.521, 24.351], [9.663, 4.11, 20.551], [7.493, 2.272, 24.773], [4.539, 0.528, 20.58], [4.465, 7.614, 20.683], [0.802, 9.274, 23.253], [1.862, 5.896, 19.395], [7.166, 4.025, 22.96], [3.28, 5.576, 20.734], [5.434, 4.396, 19.062], [5.561, 0.139, 18.795], [7.163, 7.522, 22.966], [3.389, 4.024, 24.361], [9.935, 5.772, 24.721], [8.639, 4.022, 24.349], [3.019, 7.625, 19.246], [7.666, 8.966, 16.983], [4.686, 5.775, 24.736], [2.844, 0.39, 18.826], [2.243, 5.775, 24.781], [4.426, 4.333, 17.298], [3.278, 2.398, 20.432], [8.455, 5.749, 20.902], [4.688, 9.277, 24.731], [6.049, 5.772, 23.258], [1.416, 8.663, 17.099], [7.517, 1.231, 15.751], [0.206, 10.496, 18.939], [8.554, 0.839, 18.507], [8.17, 9.91, 14.967], [7.063, 2.627, 15.983], [4.854, 3.088, 14.426], [1.55, 9.763, 14.833], [9.891, 0.706, 17.757], [2.248, 7.375, 15.096], [8.597, 2.444, 20.798], [9.714, 7.902, 17.293], [3.606, 9.369, 16.155], [9.852, 10.312, 16.525], [9.96, 9.097, 13.371], [4.255, 4.274, 15.199], [0.204, 1.982, 17.575], [5.949, 2.661, 17.015], [8.276, 3.524, 16.262], [4.29, 0.794, 17.052], [1.606, 5.656, 13.633], [4.39, 1.767, 14.947], [6.452, 3.21, 14.637], [2.272, 8.717, 15.807]]}, "structure_after_r2SCAN": {"cell_angstrom": [10.5, 10.5, 30.0], "elements": "Si Si O O Si O Si O Si Si O O O O O O Si O O Si O O Si O O O O O Si O O O O Si O O Si Si O O Si O Si Si O O Si Si O O O O O O Si O O O O O O O Si O O Si O Si Si O O Si O O O Hf Hf O Hf Hf O Hf Hf O O O O O O Hf O O O O O O O O O Hf Hf O O O Hf Hf O O O Hf O O O O Hf O Hf O O Hf Hf O Hf Hf Hf Hf O O O O O Hf O Hf O O O O O Hf O O O Hf O O O O Gd P P O P O O Gd O O O O O O O Gd Gd O O P", "tags": "101011110001111000100001101100000001100111100011101010011100011000010001112212221112122122111221222121121112122221211122121121211122221121211122111111111111111111111111", "positions_angstrom": [[0.898, 2.17, 12.562], [3.743, 7.962, 6.254], [9.132, 4.496, 18.352], [6.683, 7.696, 8.15], [8.838, 4.879, 16.771], [1.293, 7.832, 9.588], [5.848, 9.753, 12.296], [2.709, 5.609, 9.306], [7.82, 4.75, 7.308], [2.595, 2.684, 7.584], [5.491, 1.182, 6.421], [1.992, 9.928, 12.011], [3.272, 5.167, 12.523], [4.435, 10.384, 12.784], [6.001, 10.036, 10.674], [7.615, 5.301, 8.826], [2.109, 6.927, 8.564], [10.08, 1.79, 8.42], [6.421, 6.898, 10.522], [6.416, 6.373, 9.034], [4.412, 10.348, 8.383], [3.906, 3.559, 7.903], [4.159, 0.345, 6.846], [7.086, 10.282, 13.139], [5.682, 8.157, 12.615], [9.396, 4.462, 7.144], [2.518, 1.85, 12.585], [3.933, 1.02, 10.549], [6.806, 7.455, 6.538], [1.114, 6.364, 7.432], [6.284, 1.548, 8.917], [2.072, 2.208, 9.02], [2.573, 7.153, 5.402], [4.028, 4.717, 9.024], [5.128, 5.672, 8.371], [0.408, 1.973, 11.003], [10.473, 8.76, 9.46], [6.64, 1.864, 7.352], [7.368, 5.939, 6.282], [0.62, 3.542, 13.278], [0.979, 9.93, 13.291], [9.957, 5.833, 16.105], [9.652, 7.674, 12.196], [9.496, 8.738, 6.61], [3.752, 9.564, 5.954], [1.523, 3.654, 6.91], [3.247, 0.554, 11.946], [0.701, 1.419, 9.516], [4.655, 4.241, 10.445], [0.493, 5.216, 5.214], [5.948, 5.501, 12.553], [6.892, 3.44, 7.075], [0.226, 0.866, 13.376], [9.544, 8.254, 8.171], [1.056, 6.641, 5.84], [0.191, 6.518, 12.389], [9.588, 8.466, 10.79], [0.575, 10.277, 9.473], [3.296, 7.754, 7.819], [2.926, 1.389, 6.693], [8.011, 1.134, 6.954], [8.117, 7.248, 12.618], [4.66, 4.613, 12.024], [10.473, 7.84, 5.657], [5.292, 7.533, 5.922], [9.605, 1.288, 6.926], [10.063, 10.273, 6.544], [5.206, 0.509, 9.639], [0.107, 3.94, 6.206], [7.954, 8.522, 6.068], [10.096, 2.412, 5.818], [6.575, 6.924, 12.11], [1.198, 1.679, 20.483], [0.884, 7.31, 18.822], [2.402, 3.908, 22.637], [9.122, 0.407, 24.018], [5.061, 3.827, 20.441], [5.12, 7.413, 22.443], [3.875, 0.409, 24.028], [6.536, 2.159, 22.918], [7.354, 5.52, 16.938], [7.501, 9.148, 18.708], [2.242, 2.155, 18.766], [10.373, 3.912, 22.432], [8.906, 9.288, 20.28], [10.372, 0.41, 22.436], [5.171, 2.163, 24.394], [6.253, 9.205, 20.773], [5.121, 0.413, 22.44], [1.289, 5.659, 22.918], [1.323, 3.954, 19.0], [3.292, 5.287, 17.447], [6.191, 2.117, 20.845], [10.37, 7.411, 22.433], [2.401, 7.411, 22.638], [5.027, 3.115, 12.695], [10.419, 2.162, 24.392], [7.979, 9.16, 24.442], [7.978, 5.655, 24.447], [2.273, 9.085, 19.137], [6.536, 9.159, 22.92], [3.748, 2.619, 17.365], [6.275, 5.72, 20.814], [2.728, 2.16, 24.454], [10.058, 7.453, 20.386], [9.971, 0.557, 20.389], [0.959, 5.737, 20.815], [2.73, 9.16, 24.453], [8.806, 7.377, 18.703], [3.874, 7.41, 24.03], [7.651, 0.409, 22.627], [5.121, 3.917, 22.443], [2.401, 0.41, 22.64], [1.02, 9.058, 20.803], [1.288, 2.159, 22.922], [3.756, 9.345, 20.544], [7.441, 5.786, 19.049], [6.27, 7.484, 18.85], [10.42, 9.156, 24.393], [9.125, 7.406, 24.019], [10.106, 4.054, 20.218], [7.978, 2.157, 24.441], [5.003, 0.454, 20.302], [4.931, 7.525, 20.366], [1.287, 9.159, 22.921], [2.315, 5.775, 19.116], [7.651, 3.91, 22.628], [3.753, 5.416, 20.412], [5.884, 4.364, 18.713], [5.968, 0.037, 18.538], [7.648, 7.407, 22.634], [3.874, 3.909, 24.029], [10.42, 5.657, 24.39], [9.124, 3.907, 24.017], [3.456, 7.491, 18.989], [7.986, 8.875, 16.754], [5.171, 5.66, 24.404], [3.156, 0.285, 18.433], [2.728, 5.66, 24.449], [4.821, 4.237, 17.002], [3.807, 2.288, 20.079], [8.913, 5.665, 20.555], [5.173, 9.162, 24.399], [6.534, 5.657, 22.926], [1.875, 8.633, 16.904], [7.936, 1.144, 15.583], [0.46, 10.075, 18.591], [8.918, 0.64, 18.255], [8.389, 9.77, 14.716], [7.498, 2.553, 15.694], [5.266, 2.939, 14.188], [1.866, 9.684, 14.632], [10.252, 0.471, 17.498], [2.43, 7.29, 14.887], [9.169, 2.336, 20.462], [10.165, 7.832, 16.981], [4.008, 9.195, 15.803], [10.193, 10.184, 16.205], [10.172, 8.871, 13.321], [4.738, 4.149, 14.959], [0.611, 1.724, 17.438], [6.399, 2.668, 16.729], [8.705, 3.476, 15.892], [4.716, 0.628, 16.756], [1.527, 5.48, 13.667], [4.79, 1.64, 14.732], [6.867, 3.016, 14.309], [2.626, 8.631, 15.553]]}, "run_times": ["melt and quench of 2 cells with the learned potential PET-MAD, 64 runs (168 atoms): 2,026 to 5,715 s each on 4 vCPUs (AMD EPYC, Intel Xeon).", "r²SCAN relaxation in VASP, 127 runs (168 atoms): 1,042 to 12,945 s each on 16 vCPUs (AMD EPYC, Intel Xeon).", "HSE06 single point in VASP, 4 runs (168 atoms): 2,112 to 3,821 s each on 16 vCPUs (AMD EPYC)."]}